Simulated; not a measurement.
{"material": "amorphous SiO₂/largely crystalline HfO₂ with an oxide layer of 50% Ag and 50% Sr, at 10.9×10¹⁴ cations/cm²", "family": "thinner and thicker dipole layers between amorphous silica and largely crystalline hafnia", "design": {"dopant": "Ag", "codopant": "Sr", "share": 50, "cations": 12}, "added_cations_1e14_per_cm2": {"Ag": 5.44, "Sr": 5.44}, "method": "Learned potentials made this structure. NEP89 quenched the two films, and PET-MAD relaxed them, and then, with every mass set to 25 u, melted the middle of the stack at 5000 K, held it at 3200 K for 4.5 ps, cooled it to 1400 K in 9 ps and then to 100 K, and relaxed it. r²SCAN at 500 eV (PAW, Γ point, dipole correction) then relaxed it for up to 12 steps, towards 0.12 eV/Å. Atoms tagged 0 stayed where the potentials put them, and those tagged 2 moved as one body. The undoped stacks' and crystalline oxides' values were calculated beforehand in the DFT code, with the same PAW files. A threshold shift is the vacuum step of a blank, which is the same stack with a layer of HfO₂, less this stack's. The blank's layer has as many cations as this one. What HSE06 adds to the blank is taken from a blank with eight. No cell was tested for whether bonds still join the silica to the hafnia.", "check_against_measurements": "At this dose the method failed its check. With La, Al and Y, mean shifts from the blank were 0.37 V off, where predicting no shift gives 0.29, though the three came out in the measured order. From the stack with no layer, which wasn't the check's zero, they were 0.20 V off. The measured values were interpolated or scaled from other doses, and the other elements and quantities are unchecked at this one. No measured shift was compared for Ag. Measured with Sr alone, in other stacks: the most negative of five caps of unknown dose (Kirsch et al., Applied Physics Letters, 2008), whose shifts were 0.25 to 0.6 V in size (Sivasubramani et al., VLSI Symposium 2007).", "limits": "There is no silicon channel, gate metal or fixed charge, and the layer was put at the interface by hand. The potentials have no explicit long-range electrostatics. PET-MAD's energies favour large dipoles more than r²SCAN's do, so it probably exaggerates differences between layers. The slab's free faces can set its gap. The melt's height is fixed by an assumed volume for each oxide, which the added thickness mostly repeats.", "note": "This is one small glass. Its step scatters from glass to glass by 0.6 to 1.2 V, depending on the layer, so only the mean of many is a prediction. A state's shares are as the DFT code divides it among the atoms, and another division would give other shares.", "zero_of_the_shifts": "The blank only adds HfO₂ to HfO₂, which should shift nothing, yet its vacuum step lies 0.41 ± 0.05 V from that of the stack with no layer, for an unknown cause. So the zero of these shifts is unsure by about that much, and those from the blank were mostly more negative than the measured ones.", "threshold_shift_of_all_cells_V": {"mean": -1.502, "standard_error": 0.084, "cells": 121, "mean_from_the_stack_with_no_layer": -1.075}, "r2SCAN": {"vacuum_step_hafnia_less_silica_eV": -0.077, "slab_gap_eV": 2.094, "highest_filled_state_shares": {"O": 0.47, "Si": 0.0, "Hf": 0.03, "Sr": 0.01, "Ag": 0.49}, "lowest_empty_state_shares": {"O": 0.47, "Si": 0.07, "Hf": 0.0, "Sr": 0.03, "Ag": 0.43}, "threshold_shift_V": -1.806, "largest_force_left_eV_per_angstrom": 0.115, "dopants": {"Ag": {"effective_coordination_number": 3.28, "oxygen_bond_angstrom": 2.329, "share_of_its_oxygens_on_Si": 0.53, "share_of_its_oxygens_on_Hf": 0.47}, "Sr": {"effective_coordination_number": 4.82, "oxygen_bond_angstrom": 2.507, "share_of_its_oxygens_on_Si": 0.52, "share_of_its_oxygens_on_Hf": 0.52}}, "Si_O_Si_bridges": 43, "oxygens_on_one_Si": 10, "O_O_bonds": 0}, "structure_from_the_learned_potentials": {"cell_angstrom": [10.5, 10.5, 30.0], "elements": "O O O Si O O O Si Si Si O O O O Si O O O O O O O O O O Si Si O O O Si Si O Si O O Si O O O Si Si Si O Si O O Si O O O O O O O O Si O Si O O Si Si O Si O Si Si O Si O O O Hf O O Hf O O Hf O O O Hf O O Hf Hf Hf O O Hf Hf O O O Hf Hf O O O O O O O Hf O Hf Hf Hf O O O O O O O Hf O O Hf O O Hf O Hf O O O Hf Hf O Hf O O O O O O O O Hf Hf O O Sr O Sr Ag Sr O Sr Ag Sr Ag O Ag O O O Sr O Ag O Ag", "tags": "100111011010110110000010100110101110001000001010011100100010110000110111221221111112122221112211212222122111121212221111221121111111212112222121111111111111111111111", "positions_angstrom": [[8.207, 10.35, 12.366], [8.244, 7.063, 5.148], [1.873, 1.411, 6.967], [1.818, 3.15, 14.824], [0.564, 6.444, 12.19], [2.39, 6.423, 10.145], [1.326, 9.439, 7.236], [7.03, 6.025, 10.912], [9.857, 2.652, 9.615], [7.905, 9.722, 8.443], [7.432, 4.567, 11.536], [9.821, 8.393, 6.426], [7.554, 7.149, 11.878], [1.635, 2.811, 13.17], [4.308, 3.884, 6.356], [1.266, 0.436, 11.785], [5.796, 3.072, 10.073], [9.495, 9.501, 8.773], [7.973, 9.884, 5.233], [5.726, 4.216, 5.633], [7.394, 2.097, 5.5], [3.8, 10.243, 7.461], [0.31, 3.522, 15.463], [7.485, 3.846, 7.55], [7.472, 5.982, 9.324], [7.238, 3.66, 5.937], [0.405, 1.994, 6.716], [0.655, 2.677, 10.603], [5.345, 6.035, 10.83], [1.698, 5.361, 7.703], [4.206, 5.068, 11.554], [2.68, 9.256, 8.084], [3.495, 4.108, 10.435], [2.5, 9.945, 11.313], [8.74, 1.682, 10.314], [7.784, 0.582, 7.563], [1.443, 4.853, 6.173], [3.001, 4.612, 5.662], [7.008, 2.108, 12.273], [8.394, 4.509, 5.158], [8.338, 4.94, 8.408], [3.43, 1.327, 7.357], [1.965, 6.646, 8.642], [0.536, 7.417, 8.699], [8.425, 1.344, 11.901], [4.382, 4.26, 7.96], [9.326, 4.17, 9.422], [0.031, 8.687, 7.829], [7.431, 8.528, 7.405], [2.495, 9.718, 9.661], [3.809, 10.451, 12.083], [3.215, 6.005, 12.427], [0.649, 3.451, 6.08], [0.347, 5.81, 5.369], [7.027, 9.522, 9.726], [4.195, 2.248, 6.269], [9.213, 5.822, 5.684], [9.158, 5.789, 7.311], [6.337, 3.385, 11.593], [9.852, 1.128, 5.836], [8.784, 4.612, 17.15], [0.766, 1.989, 12.093], [8.248, 0.815, 6.009], [3.086, 7.684, 8.024], [8.273, 8.459, 5.99], [10.147, 2.132, 8.112], [1.989, 6.83, 11.673], [4.374, 3.332, 9.312], [3.798, 1.894, 8.829], [9.178, 3.937, 15.683], [2.101, 8.453, 11.877], [5.094, 4.028, 12.47], [9.206, 0.988, 22.576], [5.282, 9.824, 23.277], [4.447, 6.024, 20.518], [4.008, 2.682, 24.475], [5.481, 6.145, 22.964], [8.482, 9.951, 20.134], [5.959, 0.287, 18.671], [4.43, 3.966, 20.156], [6.248, 9.308, 21.333], [9.463, 7.889, 22.073], [2.846, 2.772, 20.309], [2.902, 7.707, 24.221], [6.557, 7.829, 18.761], [1.114, 4.358, 22.781], [5.375, 2.612, 22.934], [7.836, 0.945, 24.112], [0.444, 6.354, 22.764], [6.216, 0.49, 15.926], [8.947, 5.113, 14.603], [6.755, 0.622, 20.414], [2.662, 4.361, 24.084], [3.462, 9.662, 24.669], [8.988, 3.858, 22.298], [7.691, 7.772, 16.371], [0.043, 2.556, 23.041], [10.092, 0.158, 18.813], [6.081, 8.093, 23.766], [6.93, 5.932, 24.462], [3.868, 4.265, 22.439], [6.396, 4.33, 22.557], [5.549, 2.451, 20.847], [8.796, 9.466, 24.075], [1.207, 8.302, 23.311], [7.451, 6.103, 17.747], [2.416, 7.273, 18.64], [2.275, 0.724, 20.786], [0.97, 3.043, 19.267], [8.057, 7.566, 23.636], [0.581, 9.652, 17.352], [9.204, 2.615, 24.594], [10.101, 4.573, 19.783], [1.531, 2.691, 24.646], [1.632, 6.116, 24.525], [1.186, 0.699, 23.106], [10.073, 2.038, 18.216], [7.73, 8.05, 20.357], [1.334, 6.68, 20.927], [3.282, 9.549, 20.522], [10.293, 9.795, 22.513], [3.935, 7.735, 22.563], [0.516, 2.208, 21.065], [8.332, 3.948, 20.382], [6.219, 0.002, 24.852], [6.382, 9.429, 17.207], [7.22, 6.784, 21.899], [9.126, 7.102, 19.131], [4.641, 8.838, 16.414], [3.135, 7.548, 20.471], [0.588, 6.274, 18.819], [1.723, 4.664, 18.339], [7.968, 4.258, 23.96], [6.12, 5.534, 16.478], [6.499, 0.883, 22.548], [1.719, 0.996, 18.918], [7.988, 2.139, 19.818], [6.729, 2.697, 24.442], [9.36, 5.991, 23.972], [3.885, 0.885, 22.598], [4.087, 5.973, 24.483], [9.636, 8.487, 16.417], [2.761, 1.081, 24.245], [0.21, 6.863, 16.91], [4.603, 3.617, 18.242], [9.596, 8.471, 12.078], [9.895, 8.366, 14.508], [3.73, 5.559, 17.01], [2.708, 9.228, 17.221], [7.079, 6.43, 14.358], [0.55, 10.016, 20.678], [4.192, 0.164, 14.692], [5.422, 7.925, 9.144], [0.654, 6.062, 14.581], [3.291, 2.006, 17.479], [9.747, 1.931, 12.681], [10.301, 1.119, 15.941], [6.961, 4.926, 19.383], [8.576, 10.022, 17.448], [2.413, 1.762, 15.427], [6.807, 2.517, 17.408], [2.634, 4.502, 15.066], [7.895, 0.418, 14.556], [8.367, 2.56, 15.556], [5.563, 10.122, 11.029]]}, "structure_after_r2SCAN": {"cell_angstrom": [10.5, 10.5, 30.0], "elements": "O O O Si O O O Si Si Si O O O O Si O O O O O O O O O O Si Si O O O Si Si O Si O O Si O O O Si Si Si O Si O O Si O O O O O O O O Si O Si O O Si Si O Si O Si Si O Si O O O Hf O O Hf O O Hf O O O Hf O O Hf Hf Hf O O Hf Hf O O O Hf Hf O O O O O O O Hf O Hf Hf Hf O O O O O O O Hf O O Hf O O Hf O Hf O O O Hf Hf O Hf O O O O O O O O Hf Hf O O Sr O Sr Ag Sr O Sr Ag Sr Ag O Ag O O O Sr O Ag O Ag", "tags": "100111011010110110000010100110101110001000001010011100100010110000110111221221111112122221112211212222122111121212221111221121111111212112222121111111111111111111111", "positions_angstrom": [[8.142, 10.202, 12.126], [8.244, 7.063, 5.148], [1.873, 1.411, 6.967], [1.728, 2.509, 14.763], [0.482, 6.144, 12.093], [2.394, 6.335, 10.124], [1.326, 9.439, 7.236], [6.976, 5.992, 10.882], [9.828, 2.636, 9.603], [7.905, 9.722, 8.443], [7.406, 4.537, 11.514], [9.821, 8.393, 6.426], [7.475, 7.112, 11.856], [1.651, 2.496, 13.07], [4.308, 3.884, 6.356], [1.217, 0.234, 11.66], [5.81, 3.057, 10.029], [9.495, 9.501, 8.773], [7.973, 9.884, 5.233], [5.726, 4.216, 5.633], [7.394, 2.097, 5.5], [3.8, 10.243, 7.461], [0.164, 2.736, 15.283], [7.485, 3.846, 7.55], [7.435, 5.96, 9.304], [7.238, 3.66, 5.937], [0.405, 1.994, 6.716], [0.632, 2.568, 10.566], [5.293, 5.975, 10.813], [1.698, 5.361, 7.703], [4.183, 4.993, 11.551], [2.68, 9.256, 8.084], [3.479, 4.029, 10.444], [2.446, 9.722, 11.304], [8.678, 1.681, 10.252], [7.784, 0.582, 7.563], [1.443, 4.853, 6.173], [3.001, 4.612, 5.662], [7.014, 2.044, 12.232], [8.394, 4.509, 5.158], [8.338, 4.94, 8.408], [3.43, 1.327, 7.357], [1.965, 6.646, 8.642], [0.536, 7.417, 8.699], [8.391, 1.242, 11.815], [4.382, 4.26, 7.96], [9.329, 4.169, 9.42], [0.031, 8.687, 7.829], [7.431, 8.528, 7.405], [2.527, 9.622, 9.663], [3.765, 10.047, 12.122], [3.158, 5.884, 12.432], [0.649, 3.451, 6.08], [0.347, 5.81, 5.369], [6.924, 9.588, 9.656], [4.195, 2.248, 6.269], [9.213, 5.822, 5.684], [9.158, 5.789, 7.311], [6.349, 3.318, 11.547], [9.852, 1.128, 5.836], [8.625, 3.692, 16.904], [0.738, 1.768, 11.994], [8.248, 0.815, 6.009], [3.086, 7.684, 8.024], [8.273, 8.459, 5.99], [10.147, 2.132, 8.112], [1.894, 6.636, 11.65], [4.376, 3.318, 9.302], [3.798, 1.894, 8.829], [9.024, 3.078, 15.424], [1.888, 8.263, 11.835], [5.114, 3.969, 12.452], [8.891, -0.071, 22.298], [4.967, 8.766, 22.999], [4.166, 4.974, 20.179], [3.693, 1.623, 24.197], [5.166, 5.086, 22.686], [8.193, 8.888, 20.014], [5.605, -0.756, 18.424], [4.199, 2.916, 19.892], [5.919, 8.242, 21.052], [9.148, 6.824, 21.79], [2.61, 1.729, 20.11], [2.586, 6.648, 23.943], [6.286, 6.784, 18.523], [0.799, 3.299, 22.504], [5.06, 1.553, 22.656], [7.52, -0.114, 23.834], [0.129, 5.295, 22.486], [5.963, -0.527, 15.683], [8.776, 4.271, 14.356], [6.438, -0.441, 20.156], [2.346, 3.302, 23.806], [3.147, 8.603, 24.392], [8.652, 2.769, 21.988], [7.483, 6.841, 16.174], [-0.272, 1.497, 22.763], [9.679, -0.656, 18.716], [5.766, 7.034, 23.488], [6.615, 4.874, 24.184], [3.553, 3.206, 22.161], [6.081, 3.272, 22.279], [5.36, 1.402, 20.55], [8.48, 8.407, 23.797], [0.892, 7.244, 23.034], [7.276, 5.093, 17.558], [2.165, 6.326, 18.399], [1.988, -0.322, 20.537], [0.818, 2.08, 18.988], [7.742, 6.508, 23.358], [0.241, 8.633, 17.507], [8.889, 1.556, 24.316], [9.921, 3.598, 19.533], [1.216, 1.632, 24.368], [1.317, 5.057, 24.247], [0.87, -0.36, 22.828], [9.901, 1.174, 17.888], [7.458, 7.001, 20.141], [1.067, 5.675, 20.672], [3.004, 8.527, 20.239], [9.978, 8.736, 22.235], [3.62, 6.676, 22.285], [0.127, 1.187, 20.719], [8.236, 2.732, 20.021], [5.904, -1.057, 24.574], [6.11, 8.388, 17.01], [6.894, 5.736, 21.633], [8.854, 6.106, 18.858], [4.34, 7.84, 16.258], [2.865, 6.523, 20.231], [0.36, 5.295, 18.56], [1.56, 3.727, 18.123], [7.653, 3.2, 23.682], [5.959, 4.553, 16.255], [6.184, -0.175, 22.27], [1.487, 0.033, 18.673], [7.831, 0.897, 19.418], [6.414, 1.638, 24.164], [9.045, 4.932, 23.694], [3.57, -0.173, 22.32], [3.772, 4.914, 24.205], [9.411, 7.62, 16.391], [2.446, 0.022, 23.967], [-0.033, 5.928, 16.677], [4.416, 2.603, 17.994], [9.586, 8.242, 12.24], [9.895, 7.882, 14.541], [3.616, 4.764, 16.953], [2.447, 8.418, 17.236], [6.834, 5.532, 14.22], [0.266, 9.02, 20.438], [3.824, -0.771, 14.638], [5.403, 8.009, 9.231], [0.477, 5.291, 14.388], [3.176, 0.836, 17.364], [9.733, 1.699, 12.6], [9.915, 0.174, 15.649], [6.862, 3.796, 19.135], [8.243, 9.159, 17.311], [2.323, 1.08, 15.209], [6.611, 1.513, 17.098], [2.47, 3.888, 15.068], [7.231, -0.366, 14.075], [8.196, 1.709, 15.227], [5.808, 9.738, 11.559]]}, "run_times": ["melt and quench of 2 cells with the learned potential PET-MAD, 64 runs (165 atoms): 2,866 to 7,043 s each on 4 vCPUs (AMD EPYC, Intel Xeon).", "r²SCAN relaxation, 124 runs (165 atoms): 115 to 1,288 s each on 16 vCPUs (AMD EPYC, Intel Xeon).", "HSE06 single point, 4 runs (165 atoms): 513 to 999 s each on 16 vCPUs (AMD EPYC, Intel Xeon)."]}